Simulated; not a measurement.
{"film": "amorphous In–Ga–Zn oxide (In:Ga:Zn = 2:1:3)", "defect": "an oxygen vacancy", "method": "Plane-wave PAW DFT in VASP 6.6.1, with the potentials In_d, Ga_d_GW, Zn, O and H, at 450 eV, in a periodic amorphous cell of about 72 metal atoms, made self-consistent at the one k-point (¼, ¼, ¼). Each run begins with a rough one in PBEsol, which in a charged cell gives a BRMIX warning, as it starts from neutral atoms. Every run is a single point at a structure that r²SCAN relaxed in our DFT code, in a cell that a learned potential had quenched. A defect's structure is a minimum from a search about one site. It needn't be the lowest there, nor its charge the stable one. The cell has one defect for about 100 O, and a uniform background cancels any charge. Its O are matched to the perfect film's by the least movement, which also names any vacant site, and a distance from the defect is from the nearest of that site and its H. r²SCAN and LAK are meta-GGAs, and HSE06 is a screened hybrid. A quadrupole coupling, as NMR sees it, is C_Q = eQV_zz/h, where V_zz is the largest principal value in size of the electric field gradient at the nucleus, with the atoms at rest and no spin. η is that tensor's asymmetry, from 0 to 1, and near 1 the sign of C_Q means little. Q is 2.85783 for ²H, −25.58 for ¹⁷O, 772 for ¹¹⁵In, 107 for ⁷¹Ga and 122 for ⁶⁷Zn, in mb (Pyykkö, Mol. Phys. 116, 1328, 2018), the last good to 8%. The cores are frozen, so their polarisation is left out. The atoms described are any H, any hydroxyl's O, the nearest metal to any H on metal and, where electrons are trapped, the nearby metal or pair of metals whose spheres gain most s electrons in r²SCAN. Beside an H, those must also match the metals that hold the electrons in our DFT code. If that leaves no O or no metal, the most changed one is added, which is that within 4 Å whose 1s level the defect moves most, up or down. In, Ga and Zn count as bonded to O within 2.65, 2.35 and 2.5 Å, and to H within 2.45, 2.2 and 2.25, and H to O within 1.3.", "film's_making": "The film is modelled by 7 cubic, periodic and stoichiometric cells of 162 atoms, with no surface and no hydrogen of their own. A learned potential cooled each from a melt, at 10 K/ps from 1,900 to 700 K, at no pressure. 3 more of this film's cells were dropped for beginning to crystallise. r²SCAN relaxed the cells to zero pressure, though a cube keeps a shear stress of about 1 GPa, and aged them: it put a vacancy (neutral, and +2) or a proton at each O, or a hydride beside each metal atom, relaxed, undid that and relaxed again, and kept any form that was over 0.04 eV lower with no O–O or metal–metal bond. A wider search can still find lower ones. A sputtered or ALD film isn't made so, and its structure may differ.", "known_errors": "Against PySCF's r²SCAN with all electrons in 11 small molecules, the gradients at In, Ga and Zn were on average 10 to 12% too small with the usual potentials, and 2 to 4% with semicore ones, which free the next s and p shells. With either they were about 4% too small at O, and 3% too large at H. In four cells of amorphous InGaZnO₄, semicore potentials raised In's by 10%, Ga's by 9% and Zn's by 4%. No value here is corrected for that. In five defects' cells with the usual potentials, a cutoff of 600 eV or four k-points moved an element's in r²SCAN by under 1% on average. No larger cell was tried, and no second code has repeated a film.", "lab_check": "Against seven measured couplings of Zn, Ga and O in crystalline oxides and hydroxides, r²SCAN's median miss was 20%, which misses our bar of 15%, LAK's 20% and HSE06's 18%. r²SCAN's were 20 to 26% too small at three Ga, 43% at the one Zn, and up to 17% too large at three O. With semicore potentials, which we tried afterwards, its median miss was 18%. We found none at In or H, or in a film.", "series": "Quadrupole couplings: oxygen vacancies in amorphous In–Ga–Zn oxide (In:Ga:Zn = 2:1:3)", "cell": {"name": "cell 5, site 154", "atoms_with_no_defect": "In24 Ga12 Zn36 O90", "side_Å": 12.71, "film's_density_g/cm³": 6.06}, "charge": "0", "metals_about_the_vacant_site_in_the_perfect_film": "In3Zn", "atoms_within_4_Å_of_the_defect_or_described_below,_by_their_numbers_in_this_cell,_xyz_in_Å": "the vacant site: 0.00 0.00 0.00; In 1: 1.82 -0.35 1.16; O 141: -1.78 1.24 -0.34; In 4: -2.04 -0.93 -0.66; Zn 52: -0.88 1.74 1.42; O 96: 1.06 1.70 1.60; O 89: -0.93 -0.81 -2.40; O 137: 2.60 0.62 -0.52; O 142: 0.48 -1.61 2.34; O 81: -0.93 -2.88 -0.32; Zn 45: 0.96 -2.92 -0.92; O 112: 2.27 -2.27 0.39; Zn 58: -1.11 -2.60 1.60; Ga 27: -1.54 2.33 -1.87; O 77: -2.28 0.94 2.56; O 110: -2.90 -1.77 1.15; Zn 40: 3.10 -0.69 -1.86; Zn 56: 1.56 3.32 0.36; In 9: 2.00 2.32 -2.09; O 155: 1.77 -2.12 -2.49; O 154: 0.00 2.59 -2.85", "about_this_form": ["In r²SCAN this form's highest filled level lies over the conduction edge or within 0.3 eV of it, so in a larger cell the band may take its electrons.", "The film doesn't go back once this defect is undone, so its changes include a lasting rearrangement."], "nuclei": [{"nucleus": "¹⁷O of atom 141", "is": "the most changed O within 4 Å", "neighbours_(and_how_many_O_each_metal_has)": "Ga at 1.90 Å (4 O), Zn at 2.04 Å (4 O), Zn at 2.19 Å (4 O), In at 2.21 Å (5 O)", "from_the_defect_Å": 2.19, "in_the_perfect_film": "Ga at 1.93 Å (5 O), Zn at 1.96 Å (4 O), Zn at 2.07 Å (5 O), In at 2.30 Å (6 O)", "moved_from_there_Å": 0.46, "in_the_perfect_film_in_r²SCAN": {"C_Q_MHz": -1.95, "η": 0.76}, "C_Q_MHz": {"r²SCAN": -2.41, "LAK": -2.31, "HSE06": -2.55}, "η": {"r²SCAN": 0.81, "LAK": 0.73, "HSE06": 0.86}}, {"nucleus": "¹¹⁵In of atom 9", "is": "a metal with a share of the trapped electrons", "neighbours": "O at 2.15, 2.22, 2.23 and 2.39 Å; nearest metal Zn at 2.69 Å", "from_the_defect_Å": 3.71, "in_the_perfect_film": "O at 2.12, 2.14, 2.19, 2.21, 2.26 and 2.59 Å; nearest metal Zn at 3.18 Å", "moved_from_there_Å": 2.14, "s_electrons_gained_in_r²SCAN": 0.18, "in_the_perfect_film_in_r²SCAN": {"C_Q_MHz": -183, "η": 0.92}, "C_Q_MHz": {"r²SCAN": -244, "LAK": -257, "HSE06": -268}, "η": {"r²SCAN": 0.72, "LAK": 0.65, "HSE06": 0.67}}], "other_atoms_within_4_Å": {"columns": "the atom (and its neighbours), its distance from the defect in Å, C_Q in MHz in the perfect film in r²SCAN, the same here in r²SCAN, LAK and HSE06, and η here in r²SCAN", "rows": ["In 1 (5 O, was 6 O) 2.18 124 185 182 200 0.84", "In 4 (5 O, was 6 O) 2.34 -183 -237 -236 -256 0.66", "Zn 52 (4 O, was 5 O) 2.41 17.6 19.8 20.2 20.1 0.77", "O 96 (InZn3) 2.56 3.46 2.90 2.87 3.04 0.17", "O 89 (InZn2, was In2Zn2) 2.70 2.15 3.92 -3.53 4.15 0.96", "O 137 (In3Zn) 2.72 -2.98 2.97 2.84 3.28 0.11", "O 142 (In2Zn2) 2.88 -2.84 3.73 3.56 3.88 0.55", "O 81 (InZn3) 3.05 -1.27 -1.29 -1.24 1.29 1.00", "Zn 45 (4 O) 3.21 -13.8 -12.8 -13.1 -13.2 0.93", "O 112 (InZn2, was InZn3) 3.24 -2.99 -1.97 -1.84 -2.09 0.89", "Zn 58 (4 O) 3.25 19.7 19.9 20.3 20.3 0.93", "Ga 27 (4 O, was 5 O) 3.36 9.9 19.0 18.9 19.7 0.36", "O 77 (Zn4) 3.55 1.85 1.80 1.72 1.83 0.51", "O 110 (In2Zn2) 3.59 -3.38 3.31 3.24 3.42 0.94", "Zn 40 (4 O) 3.68 -27.6 -19.9 -20.3 -20.9 0.06", "Zn 56 (3 O) 3.69 51.1 -18.7 -18.8 -19.7 0.47", "O 155 (InZn3, was In2Zn2) 3.72 -1.80 -2.00 -1.88 -2.12 0.49", "O 154 (InGa2) 3.84 5.04 5.26 4.98 5.57 0.52"]}, "run_times": ["r²SCAN ground state, with core levels and field gradients, in VASP, 2 runs (161 to 162 atoms): 600 to 604 s each on 16 vCPUs (AMD EPYC).", "LAK ground state, with core levels and field gradients, in VASP (161 atoms): 659 s on 16 vCPUs (AMD EPYC).", "HSE06 ground state, with core levels and field gradients, in VASP (161 atoms): 3,174 s on 16 vCPUs (AMD EPYC)."]}